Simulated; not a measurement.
{"formula": "Mg0.114Zn0.886Te", "space_group": "P6_3mc", "property": "random alloy", "of": {"alloy": "Mg1-xZnxTe", "x": 0.886}, "method": {"name": "r²SCAN+rVV10 on a special quasirandom cell of 88 atoms, at 0 K and without the entropy of mixing; the gap is HSE06's without spin–orbit coupling, self-consistent on one k-point, plus what a dense mesh adds in the end members, and with degenerate band edges averaged", "program": "The DFT code, and icet 4.0 for the arrangement", "known_error": "In our tests on 14 alloys of tetrahedral semiconductors, the gap (with spin–orbit coupling, where that was calculated) was on average 0.2 eV narrower than the measured one (mostly at low temperature); outside the nitrides the bowing was on average 0.1 eV off, and usually too small; and six alloys' interaction parameters lay on average 0.03 eV from those fitted to phase diagrams, usually above."}, "notes": ["The gap with spin–orbit coupling is HSE06's, less the 0.27 eV that the coupling takes from the end members' gaps in r²SCAN+rVV10, in proportion.", "The distances are means over each shared site's 4 nearest atoms.", "The formation energy is relative to hcp Zn, hcp Mg and trigonal Te.", "Our list of phases has no other structure of this formula, so none was compared."], "structure": {"cell": {"a": 4.318, "c": 7.109}, "sites": [[{"Mg": 0.114, "Zn": 0.886}, "2b", "1/3", "2/3", 0], ["Te", "2b", "1/3", "2/3", 0.3735]], "relaxed_in": "r²SCAN+rVV10", "starting_structure": "one between the relaxed MgTe and ZnTe, both begun in the structure of MgTe, which is a measured one from the Crystallography Open Database"}, "values": {"band_gap_eV": 2.4, "band_gap_with_spin_orbit_eV": 2.13, "gap_type": "direct", "valence_top_at": "Γ", "conduction_bottom_at": "Γ", "bowing_at_this_x_eV": 0.62, "end_members_gaps_in_this_structure_eV": {"MgTe": 3.38, "ZnTe": 2.35}, "mixing_energy_meV_per_atom": 7.0, "interaction_parameter_eV_per_shared_site": 0.139, "formation_energy_eV_per_atom": -0.578, "density_g_per_cm3": 5.45, "volume_Å3_per_atom": 28.7, "volume_above_vegards_law_percent": 0.0, "mean_nearest_neighbour_distances_Å": {"Mg–Te": 2.75, "Zn–Te": 2.64}}, "ground_state": {"method": "r²SCAN+rVV10", "program": "dft", "energy_above_hull_meV_per_atom": 12}, "notes_on_the_results": {"notes": ["Among measured and predicted phases the hull is of ZnTe (F-43m) and MgTe (P6_3mc), and lies 5 meV per atom below the end members in this structure, from which the mixing energy is taken.", "The structure is the supercell's average, in MgTe's symmetry, and the atoms lie up to 0.15 Å from its sites. A learned potential took the relaxation's first steps, and DFT finished it."]}, "run_times": {"this_property": ["r²SCAN+rVV10 single point, 7 runs (4 atoms): from 4 s (75 k-points) to 11 s (176 k-points) on 4 vCPUs, summing to 51 s.", "r²SCAN+rVV10 relaxation, 2 runs (4 atoms): 7 s (75 k-points, 4 steps) and 8 s (108 k-points, 5 steps) on 4 vCPUs (AMD EPYC).", "r²SCAN+rVV10 relaxation (88 atoms, 2×2×2 k-mesh, 4 steps): 2.7 min on 16 vCPUs (AMD EPYC).", "r²SCAN+rVV10 single point with band energies, 6 runs (4 atoms): from 4 s (75 k-points, bands at 3 k-points) to 14 s (75 k-points, bands at 60 k-points) on 4 vCPUs, summing to 46 s.", "r²SCAN+rVV10 single point with band energies (88 atoms, 1 k-point, bands at 1 k-point): 29 s on 16 vCPUs (AMD EPYC).", "r²SCAN+rVV10+SOC single point with band energies, 3 runs (4 atoms): from 8 s (75 k-points, bands at 9 k-points) to 11 s (22 k-points, bands at 4 k-points) on 4 vCPUs, summing to 28 s.", "r²SCAN+rVV10+SOC single point with band energies (4 atoms, 75 k-points, with a search for the band edges over many further k-points): 5 s on 16 vCPUs (AMD EPYC).", "The learned potential PET-MAD, first guess at the structure, which DFT may not use (4 atoms): 12 s on 4 vCPUs (AMD EPYC).", "The learned potential PET-MAD, relaxations of the shaken end members, with the choice of their supercell (88 atoms): 53 s on 4 vCPUs (AMD EPYC).", "HSE06 single point with band energies, 4 runs (4 atoms, bands at 4 k-points): from 11 s (48 k-points) to 20 s (22 k-points) on 16 vCPUs (AMD EPYC), summing to 69 s.", "icet and the learned potential PET-MAD, search for a special quasirandom structure, and its relaxation to start DFT from (88 atoms): 31 s on 4 vCPUs (AMD EPYC).", "HSE06 single point with unfolded bands (88 atoms, 1 k-point, bands at 1 k-point): 16 min on 32 vCPUs (AMD EPYC).", "Together these used 10 vCPU-hours.", "Of these, the runs added for a random alloy's supercell (methods run: r²SCAN+rVV10, a learned potential, HSE06, r²SCAN+rVV10+SOC) used 10 vCPU-hours.", "A calculation may also rest on runs that weren't added for it.", "Its runs, timed or not, include those on its pure end members."]}}